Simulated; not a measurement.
{"formula": "Sr2MgZn3In4", "space_group": "P-4m2", "property": "optical response and colour of a metal", "method": {"name": "r²SCAN", "program": "dft", "known_error": "In our tests on 21 metals, its reflectance near 633 nm missed the measured one by 4 percentage points in the median, but by 19 to 28 in copper, TiN and AuAl₂, and in an earlier test by 38 in VN."}, "notes": ["The spectrum is that of independent particles, without local fields or spin–orbit coupling. The free electrons' damping isn't calculated, but taken as 0.1 eV. The transitions between bands are smeared by 0.1 eV, and their lifetimes, which would smooth peaks and dips, are left out.", "A reflectance is a flat surface's at normal incidence, and the colour is that of its mirror reflection in daylight. They and ε are means over polarisations. The film is free-standing and has that mean ε, and the sunlight is AM1.5G. The sphere is far smaller than the wavelength, and a value for a range is a mean over photon energy. The dip is the lowest clear local minimum from 390 to 750 nm, and its place is only rough.", "The lowest plasmon is taken as the first energy at which ε₁ rises through zero with an ε₂ under 2, or under 5 if that zero is sharp. The strongest peak of energy loss can lie far higher. Over 8 eV ε₁ often grazes zero, so the plasmon can be many eV wide, and another zero could have counted. Its energy hasn't been tested against measurement."], "values": {"unscreened_plasma_energy_of_free_electrons_eV": 5.4, "least_unscreened_plasma_energy_over_polarisations_eV": 4.88, "polarisation_of_plasmon_and_onset": "across c", "lowest_plasmon_eV": 11.15, "interband_onset_eV": null, "reflectance_percent": {"450 nm": 57, "550 nm": 56, "633 nm": 59, "650 nm": 58}, "permittivity_at_633_nm": {"ε1": -3.9, "ε2": 23}, "dip_in_reflectance": {"wavelength_nm": 520, "reflectance_percent": 55}, "interband_ε2": {"0.5 eV": 37, "0.75 eV": 20, "1 eV": 14, "1.25 eV": 14, "1.5 eV": 19, "2 eV": 21, "3 eV": 14, "5 eV": 3.9}, "plasmonic_quality_−ε1/ε2_at_633_nm": 0.17, "colour_CIELAB": {"L*": 80, "a*": 2, "b*": 0, "C*": 3}, "sunlight_absorbed_by_an_opaque_piece_percent": 38, "daylight_through_a_10_nm_film_percent": 24, "width_of_hyperbolic_range_eV": 0.0, "absorption_of_a_small_sphere_in_water_um2_per_um3": {"400 to 700 nm": 16, "700 to 1350 nm": 6.9}, "mean_interband_ε2_from_800_to_2500_nm": 18}, "structure": {"cell": {"a": 4.533, "c": 11.993}, "sites": [["Sr", "2g", 0, 0.5, 0.2548], ["Mg", "1a", 0, 0, 0], ["Zn", "1b", 0.5, 0.5, 0], ["Zn", "2g", 0, 0.5, 0.638], ["In", "1c", 0.5, 0.5, 0.5], ["In", "1d", 0, 0, 0.5], ["In", "2g", 0, 0.5, 0.8595]], "relaxed_in": "r²SCAN", "starting_structure": "a calculated one from the Alexandria database"}, "ground_state": {"method": "r²SCAN", "program": "dft", "energy_above_hull_meV_per_atom": 63, "magnetic_order": "none"}, "notes_on_the_results": {"notes": ["The free electrons' plasma energy is 5.40 eV (5.6 across c and 4.9 along c). The plasmon is given for light polarised across c, where the crystal conducts best. That polarisation's ε₁ first rises through zero at 1.37 eV, but with an ε₂ of 19 that is too damped to count as a plasmon. The lowest zero that is sharp, or has little loss, is the plasmon at 11.15 eV.", "Up to 8 eV, the mean ε₂ of the transitions between bands has a local peak of 24 at 1.7 eV. For light polarised across c, the ε₂ of the transitions between bands is already over 1 at 0.3 eV, the lowest energy that is looked at, so no onset is given. A clear window, in which it stays under 1 just above the plasmon, is looked for only where the plasmon lies under 5 eV.", "At 633 nm, by axis, ε is −6.6 + 23i across c and 1.4 + 22i along c. Depending on the polarisation, it reflects 62% across c and 54% along c, a contrast of 8 points.", "Between 0.5 and 5 eV, a small sphere of it in water absorbs with its most prominent peak at 1.36 eV, where its cross-section for each volume is 9.8 μm² per μm³ and ε is −4.0 + 10i for the polarisation that absorbs most. By 5 eV that cross-section has risen further, to 123. The sphere's plasmon needs ε₁ near −3.5 and a small ε₂.", "From 1.62 eV to 2.01 eV, ε₁ is negative for one polarisation and positive for another, and that is the widest of several such stretches. But to count as hyperbolic it has to be larger in size than ε₂ in both, and no such range is 0.05 eV wide. Within that stretch it comes nearest at 1.74 eV, where ε is −5.9 + 25i across c and 4.2 + 18i along c."]}, "run_times": {"this_property": ["r²SCAN single point with independent-particle optics (10 atoms, 256 k-points, 128-point k-mesh for the optics, 140 bands, k·p interpolation between the k-points): 1.8 min on 4 vCPUs (AMD EPYC)."]}}